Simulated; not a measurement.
{"material": "amorphous La₀.₆Hf₀.₄O₁.₇ on 4H-SiC", "family": "amorphous insulators on GaN and silicon carbide", "design": {"channel": "4H-SiC", "host": "La", "guest": "Hf", "share": 0.4, "nitrogen": 0}, "what": "one periodic stack of amorphous La₀.₆Hf₀.₄O₁.₇ and 4H-SiC(0001), with two interfaces", "formula": "Hf13La20C120H24O68Si120", "method": "Quenched from the melt with the learned potential PET-MAD, and partly relaxed in r²SCAN with the channel's inner planes held. The barriers use this stack's line-up, HSE06 edges for the channel, and dielectric-dependent PBE0 edges for the vibrating glass. The channel is two mirrored halves, whose backs are capped with hydrogen and face each other across a gap.", "check_against_measurements": {"summary": "Barriers for holes were compared with 18 photoemission values from three groups, mostly of simple oxides on GaN. A change of insulator within one group's values was 0.63 eV off, against 1.03 eV for predicting no change, but among the metal oxides alone it was hardly better than predicting no change. Barriers for electrons failed the same check (1.6 eV off, no better than no change), and oxynitrides, the interface's own dipole and the other properties are unchecked.", "properties": {"barrier for holes": {"bar": "missed, with an error in a change of 0.63 eV, where 0.5 was allowed and predicting no change gives 1.03", "least_change_taken_as_resolved": "0.65 eV"}}, "failed": {"barrier for electrons": "an error in a change of 1.63 eV, against a bar of 0.50 and 1.60 for predicting no change"}}, "known_limit": "Against 12 measured cases on GaN and SiC, ten of this method's conduction edges were within about 0.8 eV, as often high as low. MgO's was about 3 eV too low, and that of an oxide of Al and Ti 1.5 eV too high. So a change in the barrier for electrons between insulators was no better than predicting none.", "caveats": ["By our own rule, a cell is partly crystallised if its cations' strongest Bragg peak is over half a perfect crystal's. Glassy ones have 0.15 to 0.4 of it, and some lie between.", "The hybrid's gaps of these glasses can miss those of real films by about 2 eV either way. Silica's is 9.9 eV against a measured 8.9 (Afanas'ev and Stesmans, 2000), and MgO's barriers on GaN are 2.3 eV for holes and 0.1 for electrons, against a measured 1.2 and 2.8 (Supardan and colleagues, 2019)."], "quench_ps": 13.8, "partly_crystallised": false, "strongest_bragg_peak_of_the_cations": 0.439, "barriers_ev": {"electrons": 1.405, "holes": 1.126}, "r2scan_gap_at_one_k_point_ev": 1.788, "largest_force_left_ev_angstrom": 0.119, "structure_from_learned_potential": {"lattice_angstrom": [[9.228, 5.328, 0.0], [-9.228, 5.328, 0.0], [0.0, 0.0, 45.211]], "sites_fractional": [["Si", 0.9973, 0.5045, 0.6075], ["Si", 0.1661, 0.8385, 0.6071], ["Si", 0.0022, 0.0082, 0.6056], ["Si", 0.1682, 0.3378, 0.6082], ["Si", 0.3337, 0.6715, 0.6077], ["Si", 0.333, 0.17, 0.6061], ["Si", 0.501, 0.507, 0.6082], ["Si", 0.6698, 0.8407, 0.6058], ["Si", 0.4985, 0.0034, 0.6049], ["Si", 0.6667, 0.3359, 0.6067], ["Si", 0.8326, 0.6686, 0.607], ["Si", 0.834, 0.1694, 0.603], ["C", 0.1664, 0.6699, 0.5934], ["C", 0.3321, 0.0027, 0.5917], ["C", 0.1684, 0.1731, 0.592], ["C", 0.334, 0.5048, 0.5933], ["C", 0.4999, 0.836, 0.5922], ["C", 0.5014, 0.3392, 0.5932], ["C", 0.6673, 0.6711, 0.5928], ["C", 0.8342, 0.0032, 0.5908], ["C", 0.6657, 0.1699, 0.5915], ["C", 0.8324, 0.5024, 0.5922], ["C", 0.9992, 0.8365, 0.5928], ["C", 0.002, 0.3391, 0.5929], ["Si", 0.1666, 0.6671, 0.5512], ["Si", 0.3327, 0.0002, 0.5504], ["Si", 0.1672, 0.1682, 0.5507], ["Si", 0.3335, 0.5007, 0.5513], ["Si", 0.4995, 0.8331, 0.5506], ["Si", 0.5003, 0.3349, 0.5511], ["Si", 0.6666, 0.667, 0.551], ["Si", 0.8334, 0.0005, 0.5498], ["Si", 0.6668, 0.1673, 0.55], ["Si", 0.8332, 0.5004, 0.5507], ["Si", 0.9998, 0.8336, 0.5509], ["Si", 0.0005, 0.3343, 0.5508], ["C", 0.1667, 0.5, 0.5366], ["C", 0.3333, 0.8333, 0.5366], ["C", 0.1667, 1.0, 0.5366], ["C", 0.3333, 0.3333, 0.5366], ["C", 0.5, 0.6667, 0.5366], ["C", 0.5, 0.1667, 0.5366], ["C", 0.6667, 0.5, 0.5366], ["C", 0.8333, 0.8333, 0.5366], ["C", 0.6667, 1.0, 0.5366], ["C", 0.8333, 0.3333, 0.5366], ["C", 0.0, 0.6667, 0.5366], ["C", 0.0, 0.1667, 0.5366], ["Si", 0.1667, 0.5, 0.4948], ["Si", 0.3333, 0.8333, 0.4948], ["Si", 0.1667, 1.0, 0.4948], ["Si", 0.3333, 0.3333, 0.4948], ["Si", 0.5, 0.6667, 0.4948], ["Si", 0.5, 0.1667, 0.4948], ["Si", 0.6667, 0.5, 0.4948], ["Si", 0.8333, 0.8333, 0.4948], ["Si", 0.6667, 1.0, 0.4948], ["Si", 0.8333, 0.3333, 0.4948], ["Si", 0.0, 0.6667, 0.4948], ["Si", 0.0, 0.1667, 0.4948], ["C", 0.1667, 0.6667, 0.4808], ["C", 0.3333, 0.0, 0.4808], ["C", 0.1667, 0.1667, 0.4808], ["C", 0.3333, 0.5, 0.4808], ["C", 0.5, 0.8333, 0.4808], ["C", 0.5, 0.3333, 0.4808], ["C", 0.6667, 0.6667, 0.4808], ["C", 0.8333, 0.0, 0.4808], ["C", 0.6667, 0.1667, 0.4808], ["C", 0.8333, 0.5, 0.4808], ["C", 0.0, 0.8333, 0.4808], ["C", 0.0, 0.3333, 0.4808], ["Si", 0.1667, 0.6667, 0.4391], ["Si", 0.3333, 0.0, 0.4391], ["Si", 0.1667, 0.1667, 0.4391], ["Si", 0.3333, 0.5, 0.4391], ["Si", 0.5, 0.8333, 0.4391], ["Si", 0.5, 0.3333, 0.4391], ["Si", 0.6667, 0.6667, 0.4391], ["Si", 0.8333, 0.0, 0.4391], ["Si", 0.6667, 0.1667, 0.4391], ["Si", 0.8333, 0.5, 0.4391], ["Si", 0.0, 0.8333, 0.4391], ["Si", 0.0, 0.3333, 0.4391], ["C", 1.0, 0.5, 0.4253], ["C", 0.1667, 0.8333, 0.4253], ["C", 0.0, 0.0, 0.4253], ["C", 0.1667, 0.3333, 0.4253], ["C", 0.3333, 0.6667, 0.4253], ["C", 0.3333, 0.1667, 0.4253], ["C", 0.5, 0.5, 0.4253], ["C", 0.6667, 0.8333, 0.4253], ["C", 0.5, 1.0, 0.4253], ["C", 0.6667, 0.3333, 0.4253], ["C", 0.8333, 0.6667, 0.4253], ["C", 0.8333, 0.1667, 0.4253], ["Si", 1.0, 0.5, 0.3834], ["Si", 0.1667, 0.8333, 0.3834], ["Si", 0.0, 0.0, 0.3834], ["Si", 0.1667, 0.3333, 0.3834], ["Si", 0.3333, 0.6667, 0.3834], ["Si", 0.3333, 0.1667, 0.3834], ["Si", 0.5, 0.5, 0.3834], ["Si", 0.6667, 0.8333, 0.3834], ["Si", 0.5, 1.0, 0.3834], ["Si", 0.6667, 0.3333, 0.3834], ["Si", 0.8333, 0.6667, 0.3834], ["Si", 0.8333, 0.1667, 0.3834], ["C", 0.1667, 0.6667, 0.3694], ["C", 0.3333, 0.0, 0.3694], ["C", 0.1667, 0.1667, 0.3694], ["C", 0.3333, 0.5, 0.3694], ["C", 0.5, 0.8333, 0.3694], ["C", 0.5, 0.3333, 0.3694], ["C", 0.6667, 0.6667, 0.3694], ["C", 0.8333, 0.0, 0.3694], ["C", 0.6667, 0.1667, 0.3694], ["C", 0.8333, 0.5, 0.3694], ["C", 0.0, 0.8333, 0.3694], ["C", 0.0, 0.3333, 0.3694], ["H", 0.1667, 0.6667, 0.3458], ["H", 0.3333, 0.0, 0.3458], ["H", 0.1667, 0.1667, 0.3458], ["H", 0.3333, 0.5, 0.3458], ["H", 0.5, 0.8333, 0.3458], ["H", 0.5, 0.3333, 0.3458], ["H", 0.6667, 0.6667, 0.3458], ["H", 0.8333, 0.0, 0.3458], ["H", 0.6667, 0.1667, 0.3458], ["H", 0.8333, 0.5, 0.3458], ["H", 0.0, 0.8333, 0.3458], ["H", 0.0, 0.3333, 0.3458], ["Si", 0.9961, 0.4973, 0.0001], ["Si", 0.1685, 0.8354, 0.0001], ["Si", 0.9974, 0.9957, 0.9985], ["Si", 0.1663, 0.337, 0.9984], ["Si", 0.3313, 0.6655, 0.0001], ["Si", 0.3304, 0.168, 0.9982], ["Si", 0.4977, 0.5019, 0.0002], ["Si", 0.6656, 0.8314, 0.0022], ["Si", 0.5014, 0.9987, 0.0005], ["Si", 0.6653, 0.3335, 0.9996], ["Si", 0.835, 0.6659, 0.9998], ["Si", 0.8324, 0.1646, 0.9994], ["C", 0.1642, 0.6657, 0.0137], ["C", 0.3347, 0.0023, 0.0136], ["C", 0.1631, 0.1669, 0.0124], ["C", 0.3308, 0.4996, 0.0143], ["C", 0.4978, 0.8309, 0.0146], ["C", 0.4984, 0.3334, 0.0132], ["C", 0.6681, 0.6658, 0.0142], ["C", 0.8339, 1.0, 0.0138], ["C", 0.6675, 0.1673, 0.0138], ["C", 0.8316, 0.4988, 0.0141], ["C", 0.0003, 0.8333, 0.0139], ["C", 0.9986, 0.3319, 0.0136], ["Si", 0.1661, 0.6664, 0.0555], ["Si", 0.3336, 0.0007, 0.0553], ["Si", 0.1659, 0.1668, 0.0548], ["Si", 0.3324, 0.4995, 0.0556], ["Si", 0.4998, 0.8327, 0.056], ["Si", 0.4995, 0.3329, 0.0552], ["Si", 0.6671, 0.6667, 0.0558], ["Si", 0.8336, 1.0, 0.0556], ["Si", 0.667, 0.1671, 0.0555], ["Si", 0.833, 0.4998, 0.0557], ["Si", 0.0002, 0.8336, 0.0555], ["Si", 0.9999, 0.3329, 0.0554], ["C", 0.1667, 0.5, 0.0695], ["C", 0.3333, 0.8333, 0.0695], ["C", 0.1667, 1.0, 0.0695], ["C", 0.3333, 0.3333, 0.0695], ["C", 0.5, 0.6667, 0.0695], ["C", 0.5, 0.1667, 0.0695], ["C", 0.6667, 0.5, 0.0695], ["C", 0.8333, 0.8333, 0.0695], ["C", 0.6667, 1.0, 0.0695], ["C", 0.8333, 0.3333, 0.0695], ["C", 0.0, 0.6667, 0.0695], ["C", 0.0, 0.1667, 0.0695], ["Si", 0.1667, 0.5, 0.1114], ["Si", 0.3333, 0.8333, 0.1114], ["Si", 0.1667, 1.0, 0.1114], ["Si", 0.3333, 0.3333, 0.1114], ["Si", 0.5, 0.6667, 0.1114], ["Si", 0.5, 0.1667, 0.1114], ["Si", 0.6667, 0.5, 0.1114], ["Si", 0.8333, 0.8333, 0.1114], ["Si", 0.6667, 1.0, 0.1114], ["Si", 0.8333, 0.3333, 0.1114], ["Si", 0.0, 0.6667, 0.1114], ["Si", 0.0, 0.1667, 0.1114], ["C", 0.1667, 0.6667, 0.1253], ["C", 0.3333, 0.0, 0.1253], ["C", 0.1667, 0.1667, 0.1253], ["C", 0.3333, 0.5, 0.1253], ["C", 0.5, 0.8333, 0.1253], ["C", 0.5, 0.3333, 0.1253], ["C", 0.6667, 0.6667, 0.1253], ["C", 0.8333, 0.0, 0.1253], ["C", 0.6667, 0.1667, 0.1253], ["C", 0.8333, 0.5, 0.1253], ["C", 0.0, 0.8333, 0.1253], ["C", 0.0, 0.3333, 0.1253], ["Si", 0.1667, 0.6667, 0.1671], ["Si", 0.3333, 0.0, 0.1671], ["Si", 0.1667, 0.1667, 0.1671], ["Si", 0.3333, 0.5, 0.1671], ["Si", 0.5, 0.8333, 0.1671], ["Si", 0.5, 0.3333, 0.1671], ["Si", 0.6667, 0.6667, 0.1671], ["Si", 0.8333, 0.0, 0.1671], ["Si", 0.6667, 0.1667, 0.1671], ["Si", 0.8333, 0.5, 0.1671], ["Si", 0.0, 0.8333, 0.1671], ["Si", 0.0, 0.3333, 0.1671], ["C", 1.0, 0.5, 0.1809], ["C", 0.1667, 0.8333, 0.1809], ["C", 0.0, 0.0, 0.1809], ["C", 0.1667, 0.3333, 0.1809], ["C", 0.3333, 0.6667, 0.1809], ["C", 0.3333, 0.1667, 0.1809], ["C", 0.5, 0.5, 0.1809], ["C", 0.6667, 0.8333, 0.1809], ["C", 0.5, 1.0, 0.1809], ["C", 0.6667, 0.3333, 0.1809], ["C", 0.8333, 0.6667, 0.1809], ["C", 0.8333, 0.1667, 0.1809], ["Si", 1.0, 0.5, 0.2228], ["Si", 0.1667, 0.8333, 0.2228], ["Si", 0.0, 0.0, 0.2228], ["Si", 0.1667, 0.3333, 0.2228], ["Si", 0.3333, 0.6667, 0.2228], ["Si", 0.3333, 0.1667, 0.2228], ["Si", 0.5, 0.5, 0.2228], ["Si", 0.6667, 0.8333, 0.2228], ["Si", 0.5, 1.0, 0.2228], ["Si", 0.6667, 0.3333, 0.2228], ["Si", 0.8333, 0.6667, 0.2228], ["Si", 0.8333, 0.1667, 0.2228], ["C", 0.1667, 0.6667, 0.2367], ["C", 0.3333, 0.0, 0.2367], ["C", 0.1667, 0.1667, 0.2367], ["C", 0.3333, 0.5, 0.2367], ["C", 0.5, 0.8333, 0.2367], ["C", 0.5, 0.3333, 0.2367], ["C", 0.6667, 0.6667, 0.2367], ["C", 0.8333, 0.0, 0.2367], ["C", 0.6667, 0.1667, 0.2367], ["C", 0.8333, 0.5, 0.2367], ["C", 0.0, 0.8333, 0.2367], ["C", 0.0, 0.3333, 0.2367], ["H", 0.1667, 0.6667, 0.2604], ["H", 0.3333, 0.0, 0.2604], ["H", 0.1667, 0.1667, 0.2604], ["H", 0.3333, 0.5, 0.2604], ["H", 0.5, 0.8333, 0.2604], ["H", 0.5, 0.3333, 0.2604], ["H", 0.6667, 0.6667, 0.2604], ["H", 0.8333, 0.0, 0.2604], ["H", 0.6667, 0.1667, 0.2604], ["H", 0.8333, 0.5, 0.2604], ["H", 0.0, 0.8333, 0.2604], ["H", 0.0, 0.3333, 0.2604], ["La", 0.561, 0.092, 0.811], ["O", 0.1699, 0.8408, 0.9641], ["Hf", 0.1713, 0.5356, 0.9349], ["O", 0.844, 0.5394, 0.7575], ["O", 0.9876, 0.5057, 0.6435], ["O", 0.1018, 0.2232, 0.7802], ["Hf", 0.8089, 0.3077, 0.9346], ["O", 0.0116, 0.9567, 0.7417], ["O", 0.9026, 0.9198, 0.8464], ["O", 0.9172, 0.2553, 0.7517], ["O", 0.428, 0.841, 0.9101], ["O", 0.6926, 0.7394, 0.696], ["O", 0.5728, 0.314, 0.8361], ["O", 0.0113, 0.2474, 0.8421], ["O", 0.4255, 0.8457, 0.7973], ["La", 0.7316, 0.1063, 0.6682], ["O", 0.9053, 0.6595, 0.8532], ["O", 0.248, 0.7104, 0.8513], ["O", 0.4668, 0.2811, 0.9026], ["O", 0.6725, 0.3307, 0.6427], ["La", 0.0176, 0.9698, 0.7971], ["O", 0.4981, 0.5166, 0.9651], ["O", 0.8581, 0.3501, 0.6922], ["O", 0.6181, 0.5973, 0.8388], ["O", 0.6141, 0.8741, 0.8538], ["La", 0.009, 0.4753, 0.8688], ["O", 0.5195, 0.8833, 0.689], ["Hf", 0.0091, 0.7708, 0.9324], ["O", 0.0855, 0.6507, 0.9141], ["O", 0.7961, 0.744, 0.7859], ["Hf", 0.2235, 0.6717, 0.8053], ["O", 0.1645, 0.3526, 0.962], ["O", 0.631, 0.4161, 0.7019], ["O", 0.5296, 0.7109, 0.7546], ["O", 0.8426, 0.6637, 0.9638], ["O", 0.1719, 0.8469, 0.6431], ["La", 0.7915, 0.5303, 0.8098], ["La", 0.6534, 0.9201, 0.9323], ["La", 0.9268, 0.8734, 0.6789], ["O", 0.3656, 0.0585, 0.6971], ["O", 0.9977, 0.3462, 0.9147], ["La", 0.1805, 0.9048, 0.8568], ["O", 0.8297, 0.6582, 0.6431], ["O", 0.2346, 0.0932, 0.8247], ["O", 0.9961, 0.0207, 0.6406], ["O", 0.38, 0.5534, 0.7003], ["O", 0.7632, 0.2968, 0.7931], ["O", 0.2104, 0.632, 0.7599], ["Hf", 0.5953, 0.2393, 0.8763], ["O", 0.7488, 0.2068, 0.8549], ["O", 0.1847, 0.2846, 0.7151], ["La", 0.1412, 0.484, 0.6803], ["O", 0.583, 0.6928, 0.897], ["O", 0.9853, 0.982, 0.9622], ["La", 0.3831, 0.2893, 0.6827], ["O", 0.2232, 0.7396, 0.7022], ["La", 0.7254, 0.2953, 0.7409], ["Hf", 0.3358, 0.8991, 0.6724], ["O", 0.8771, 0.0649, 0.6991], ["Hf", 0.0068, 0.143, 0.7341], ["La", 0.3104, 0.4711, 0.7552], ["Hf", 0.7677, 0.7352, 0.8675], ["La", 0.6845, 0.6201, 0.7391], ["Hf", 0.4226, 0.7257, 0.878], ["O", 0.4913, 0.4303, 0.7755], ["La", 0.0793, 0.1548, 0.926], ["O", 0.1337, 0.9555, 0.9083], ["O", 0.3226, 0.6619, 0.9642], ["Hf", 0.5233, 0.6991, 0.6722], ["O", 0.674, 0.3385, 0.9632], ["O", 0.6452, 0.1358, 0.9147], ["O", 0.3331, 0.5496, 0.8079], ["O", 0.5021, 0.0093, 0.6408], ["O", 0.168, 0.3483, 0.644], ["O", 0.3319, 0.169, 0.6414], ["O", 0.5026, 0.5232, 0.6445], ["La", 0.6126, 0.503, 0.9263], ["O", 0.3224, 0.169, 0.9625], ["La", 0.3802, 0.3516, 0.8231], ["La", 0.5983, 0.7609, 0.8048], ["O", 0.5099, 0.9906, 0.9651], ["Hf", 0.8269, 0.0679, 0.856], ["La", 0.0612, 0.729, 0.7428], ["La", 0.3822, 0.0396, 0.9291], ["O", 0.6777, 0.8552, 0.6418], ["O", 0.9878, 0.4843, 0.9638], ["O", 0.8292, 0.1574, 0.9629], ["O", 0.9121, 0.662, 0.7011], ["O", 0.0232, 0.4841, 0.8148], ["O", 0.8347, 0.7181, 0.9078], ["Hf", 0.9423, 0.2705, 0.7989], ["O", 0.2635, 0.5337, 0.8961], ["O", 0.116, 0.7899, 0.7979], ["O", 0.4239, 0.0413, 0.8675], ["O", 0.7923, 0.0548, 0.8073], ["Hf", 0.803, 0.4898, 0.6733], ["O", 0.8577, 0.0354, 0.8994], ["La", 0.4379, 0.8546, 0.7405], ["O", 0.5439, 0.0812, 0.7589], ["O", 0.3397, 0.6814, 0.6444], ["O", 0.7763, 0.4124, 0.9003]]}, "structure_after_r2scan": {"lattice_angstrom": [[9.228, 5.328, 0.0], [-9.228, 5.328, 0.0], [0.0, 0.0, 45.211]], "sites_fractional": [["Si", 0.9983, 0.5035, 0.6071], ["Si", 0.1679, 0.8367, 0.6077], ["Si", 0.9989, 0.0055, 0.6067], ["Si", 0.1686, 0.3343, 0.6076], ["Si", 0.334, 0.668, 0.6078], ["Si", 0.331, 0.1664, 0.6061], ["Si", 0.5003, 0.5021, 0.6075], ["Si", 0.6648, 0.8328, 0.6047], ["Si", 0.4993, 0.9996, 0.6054], ["Si", 0.665, 0.3362, 0.6064], ["Si", 0.8335, 0.6654, 0.6073], ["Si", 0.8347, 0.17, 0.596], ["C", 0.1669, 0.6682, 0.5935], ["C", 0.3335, 0.0006, 0.5921], ["C", 0.1653, 0.1685, 0.5922], ["C", 0.3335, 0.5017, 0.5932], ["C", 0.4985, 0.833, 0.5918], ["C", 0.4991, 0.335, 0.5927], ["C", 0.6678, 0.6672, 0.5925], ["C", 0.8314, 0.0007, 0.5909], ["C", 0.6659, 0.1689, 0.5919], ["C", 0.8327, 0.5002, 0.5921], ["C", 0.9999, 0.836, 0.5937], ["C", 0.0024, 0.3376, 0.5924], ["Si", 0.1668, 0.6674, 0.5514], ["Si", 0.3325, 0.9992, 0.5507], ["Si", 0.167, 0.1671, 0.5508], ["Si", 0.3338, 0.5002, 0.5513], ["Si", 0.4984, 0.832, 0.5505], ["Si", 0.4998, 0.3345, 0.551], ["Si", 0.6664, 0.6658, 0.5509], ["Si", 0.833, 0.9991, 0.5491], ["Si", 0.6655, 0.1669, 0.5493], ["Si", 0.8332, 0.5007, 0.5507], ["Si", 0.0006, 0.8338, 0.5514], ["Si", 0.0017, 0.3351, 0.5497], ["C", 0.1667, 0.5, 0.5366], ["C", 0.3333, 0.8333, 0.5366], ["C", 0.1667, 1.0, 0.5366], ["C", 0.3333, 0.3333, 0.5366], ["C", 0.5, 0.6667, 0.5366], ["C", 0.5, 0.1667, 0.5366], ["C", 0.6667, 0.5, 0.5366], ["C", 0.8333, 0.8333, 0.5366], ["C", 0.6667, 1.0, 0.5366], ["C", 0.8333, 0.3333, 0.5366], ["C", 0.0, 0.6667, 0.5366], ["C", 0.0, 0.1667, 0.5366], ["Si", 0.1667, 0.5, 0.4948], ["Si", 0.3333, 0.8333, 0.4948], ["Si", 0.1667, 1.0, 0.4948], ["Si", 0.3333, 0.3333, 0.4948], ["Si", 0.5, 0.6667, 0.4948], ["Si", 0.5, 0.1667, 0.4948], ["Si", 0.6667, 0.5, 0.4948], ["Si", 0.8333, 0.8333, 0.4948], ["Si", 0.6667, 1.0, 0.4948], ["Si", 0.8333, 0.3333, 0.4948], ["Si", 0.0, 0.6667, 0.4948], ["Si", 0.0, 0.1667, 0.4948], ["C", 0.1667, 0.6667, 0.4808], ["C", 0.3333, 0.0, 0.4808], ["C", 0.1667, 0.1667, 0.4808], ["C", 0.3333, 0.5, 0.4808], ["C", 0.5, 0.8333, 0.4808], ["C", 0.5, 0.3333, 0.4808], ["C", 0.6667, 0.6667, 0.4808], ["C", 0.8333, 0.0, 0.4808], ["C", 0.6667, 0.1667, 0.4808], ["C", 0.8333, 0.5, 0.4808], ["C", 0.0, 0.8333, 0.4808], ["C", 0.0, 0.3333, 0.4808], ["Si", 0.1667, 0.6667, 0.4391], ["Si", 0.3333, 0.0, 0.4391], ["Si", 0.1667, 0.1667, 0.4391], ["Si", 0.3333, 0.5, 0.4391], ["Si", 0.5, 0.8333, 0.4391], ["Si", 0.5, 0.3333, 0.4391], ["Si", 0.6667, 0.6667, 0.4391], ["Si", 0.8333, 0.0, 0.4391], ["Si", 0.6667, 0.1667, 0.4391], ["Si", 0.8333, 0.5, 0.4391], ["Si", 0.0, 0.8333, 0.4391], ["Si", 0.0, 0.3333, 0.4391], ["C", 1.0, 0.5, 0.4253], ["C", 0.1667, 0.8333, 0.4253], ["C", 0.0, 0.0, 0.4253], ["C", 0.1667, 0.3333, 0.4253], ["C", 0.3333, 0.6667, 0.4253], ["C", 0.3333, 0.1667, 0.4253], ["C", 0.5, 0.5, 0.4253], ["C", 0.6667, 0.8333, 0.4253], ["C", 0.5, 1.0, 0.4253], ["C", 0.6667, 0.3333, 0.4253], ["C", 0.8333, 0.6667, 0.4253], ["C", 0.8333, 0.1667, 0.4253], ["Si", 1.0, 0.5, 0.3834], ["Si", 0.1667, 0.8333, 0.3834], ["Si", 0.0, 0.0, 0.3834], ["Si", 0.1667, 0.3333, 0.3834], ["Si", 0.3333, 0.6667, 0.3834], ["Si", 0.3333, 0.1667, 0.3834], ["Si", 0.5, 0.5, 0.3834], ["Si", 0.6667, 0.8333, 0.3834], ["Si", 0.5, 1.0, 0.3834], ["Si", 0.6667, 0.3333, 0.3834], ["Si", 0.8333, 0.6667, 0.3834], ["Si", 0.8333, 0.1667, 0.3834], ["C", 0.1667, 0.6667, 0.3694], ["C", 0.3333, 0.0, 0.3694], ["C", 0.1667, 0.1667, 0.3694], ["C", 0.3333, 0.5, 0.3694], ["C", 0.5, 0.8333, 0.3694], ["C", 0.5, 0.3333, 0.3694], ["C", 0.6667, 0.6667, 0.3694], ["C", 0.8333, 0.0, 0.3694], ["C", 0.6667, 0.1667, 0.3694], ["C", 0.8333, 0.5, 0.3694], ["C", 0.0, 0.8333, 0.3694], ["C", 0.0, 0.3333, 0.3694], ["H", 0.1667, 0.6667, 0.3458], ["H", 0.3333, 0.0, 0.3458], ["H", 0.1667, 0.1667, 0.3458], ["H", 0.3333, 0.5, 0.3458], ["H", 0.5, 0.8333, 0.3458], ["H", 0.5, 0.3333, 0.3458], ["H", 0.6667, 0.6667, 0.3458], ["H", 0.8333, 0.0, 0.3458], ["H", 0.6667, 0.1667, 0.3458], ["H", 0.8333, 0.5, 0.3458], ["H", 0.0, 0.8333, 0.3458], ["H", 0.0, 0.3333, 0.3458], ["Si", 0.9981, 0.4967, 0.9998], ["Si", 0.1693, 0.8336, 0.0], ["Si", 0.9984, 0.9955, 0.9987], ["Si", 0.1675, 0.3343, 0.9988], ["Si", 0.33, 0.662, 0.0002], ["Si", 0.3308, 0.1652, 0.9975], ["Si", 0.4978, 0.5005, 0.9995], ["Si", 0.6658, 0.8295, 0.0095], ["Si", 0.5033, 0.9989, 0.0006], ["Si", 0.667, 0.3327, 0.9993], ["Si", 0.8391, 0.6657, 0.9994], ["Si", 0.8325, 0.1657, 0.0002], ["C", 0.1651, 0.6648, 0.0139], ["C", 0.3358, 0.0007, 0.0133], ["C", 0.1643, 0.165, 0.0125], ["C", 0.3323, 0.4983, 0.0143], ["C", 0.498, 0.829, 0.0148], ["C", 0.499, 0.3325, 0.0125], ["C", 0.6697, 0.6643, 0.014], ["C", 0.8333, 0.9987, 0.014], ["C", 0.6676, 0.1668, 0.0142], ["C", 0.8331, 0.4981, 0.0139], ["C", 0.0017, 0.8333, 0.0138], ["C", 0.0, 0.3313, 0.0137], ["Si", 0.1656, 0.6656, 0.0554], ["Si", 0.3338, 0.001, 0.0551], ["Si", 0.1667, 0.1663, 0.0547], ["Si", 0.3322, 0.4987, 0.0555], ["Si", 0.4986, 0.8323, 0.0568], ["Si", 0.4991, 0.3324, 0.0547], ["Si", 0.6673, 0.6653, 0.0565], ["Si", 0.8343, 0.0007, 0.0566], ["Si", 0.6668, 0.1677, 0.0555], ["Si", 0.8337, 0.4996, 0.0554], ["Si", 0.0009, 0.8335, 0.0553], ["Si", 0.0001, 0.3334, 0.0553], ["C", 0.1667, 0.5, 0.0695], ["C", 0.3333, 0.8333, 0.0695], ["C", 0.1667, 1.0, 0.0695], ["C", 0.3333, 0.3333, 0.0695], ["C", 0.5, 0.6667, 0.0695], ["C", 0.5, 0.1667, 0.0695], ["C", 0.6667, 0.5, 0.0695], ["C", 0.8333, 0.8333, 0.0695], ["C", 0.6667, 1.0, 0.0695], ["C", 0.8333, 0.3333, 0.0695], ["C", 0.0, 0.6667, 0.0695], ["C", 0.0, 0.1667, 0.0695], ["Si", 0.1667, 0.5, 0.1114], ["Si", 0.3333, 0.8333, 0.1114], ["Si", 0.1667, 1.0, 0.1114], ["Si", 0.3333, 0.3333, 0.1114], ["Si", 0.5, 0.6667, 0.1114], ["Si", 0.5, 0.1667, 0.1114], ["Si", 0.6667, 0.5, 0.1114], ["Si", 0.8333, 0.8333, 0.1114], ["Si", 0.6667, 1.0, 0.1114], ["Si", 0.8333, 0.3333, 0.1114], ["Si", 0.0, 0.6667, 0.1114], ["Si", 0.0, 0.1667, 0.1114], ["C", 0.1667, 0.6667, 0.1253], ["C", 0.3333, 0.0, 0.1253], ["C", 0.1667, 0.1667, 0.1253], ["C", 0.3333, 0.5, 0.1253], ["C", 0.5, 0.8333, 0.1253], ["C", 0.5, 0.3333, 0.1253], ["C", 0.6667, 0.6667, 0.1253], ["C", 0.8333, 0.0, 0.1253], ["C", 0.6667, 0.1667, 0.1253], ["C", 0.8333, 0.5, 0.1253], ["C", 0.0, 0.8333, 0.1253], ["C", 0.0, 0.3333, 0.1253], ["Si", 0.1667, 0.6667, 0.1671], ["Si", 0.3333, 0.0, 0.1671], ["Si", 0.1667, 0.1667, 0.1671], ["Si", 0.3333, 0.5, 0.1671], ["Si", 0.5, 0.8333, 0.1671], ["Si", 0.5, 0.3333, 0.1671], ["Si", 0.6667, 0.6667, 0.1671], ["Si", 0.8333, 0.0, 0.1671], ["Si", 0.6667, 0.1667, 0.1671], ["Si", 0.8333, 0.5, 0.1671], ["Si", 0.0, 0.8333, 0.1671], ["Si", 0.0, 0.3333, 0.1671], ["C", 1.0, 0.5, 0.1809], ["C", 0.1667, 0.8333, 0.1809], ["C", 0.0, 0.0, 0.1809], ["C", 0.1667, 0.3333, 0.1809], ["C", 0.3333, 0.6667, 0.1809], ["C", 0.3333, 0.1667, 0.1809], ["C", 0.5, 0.5, 0.1809], ["C", 0.6667, 0.8333, 0.1809], ["C", 0.5, 1.0, 0.1809], ["C", 0.6667, 0.3333, 0.1809], ["C", 0.8333, 0.6667, 0.1809], ["C", 0.8333, 0.1667, 0.1809], ["Si", 1.0, 0.5, 0.2228], ["Si", 0.1667, 0.8333, 0.2228], ["Si", 0.0, 0.0, 0.2228], ["Si", 0.1667, 0.3333, 0.2228], ["Si", 0.3333, 0.6667, 0.2228], ["Si", 0.3333, 0.1667, 0.2228], ["Si", 0.5, 0.5, 0.2228], ["Si", 0.6667, 0.8333, 0.2228], ["Si", 0.5, 1.0, 0.2228], ["Si", 0.6667, 0.3333, 0.2228], ["Si", 0.8333, 0.6667, 0.2228], ["Si", 0.8333, 0.1667, 0.2228], ["C", 0.1667, 0.6667, 0.2367], ["C", 0.3333, 0.0, 0.2367], ["C", 0.1667, 0.1667, 0.2367], ["C", 0.3333, 0.5, 0.2367], ["C", 0.5, 0.8333, 0.2367], ["C", 0.5, 0.3333, 0.2367], ["C", 0.6667, 0.6667, 0.2367], ["C", 0.8333, 0.0, 0.2367], ["C", 0.6667, 0.1667, 0.2367], ["C", 0.8333, 0.5, 0.2367], ["C", 0.0, 0.8333, 0.2367], ["C", 0.0, 0.3333, 0.2367], ["H", 0.1667, 0.6667, 0.2604], ["H", 0.3333, 0.0, 0.2604], ["H", 0.1667, 0.1667, 0.2604], ["H", 0.3333, 0.5, 0.2604], ["H", 0.5, 0.8333, 0.2604], ["H", 0.5, 0.3333, 0.2604], ["H", 0.6667, 0.6667, 0.2604], ["H", 0.8333, 0.0, 0.2604], ["H", 0.6667, 0.1667, 0.2604], ["H", 0.8333, 0.5, 0.2604], ["H", 0.0, 0.8333, 0.2604], ["H", 0.0, 0.3333, 0.2604], ["La", 0.5799, 0.0651, 0.8105], ["O", 0.1706, 0.8357, 0.9641], ["Hf", 0.1825, 0.5237, 0.935], ["O", 0.8616, 0.5116, 0.7558], ["O", 0.9916, 0.4985, 0.6431], ["O", 0.1217, 0.1944, 0.7798], ["Hf", 0.8196, 0.3053, 0.9349], ["O", 0.0348, 0.9319, 0.7407], ["O", 0.9096, 0.8861, 0.8466], ["O", 0.9499, 0.2439, 0.7508], ["O", 0.4573, 0.8244, 0.9109], ["O", 0.7096, 0.7227, 0.6932], ["O", 0.5875, 0.2829, 0.8349], ["O", 0.0251, 0.2191, 0.842], ["O", 0.4408, 0.8204, 0.7963], ["La", 0.7595, 0.0709, 0.668], ["O", 0.9257, 0.6265, 0.853], ["O", 0.265, 0.6866, 0.851], ["O", 0.4782, 0.2616, 0.9026], ["O", 0.6652, 0.3316, 0.6422], ["La", 0.0334, 0.9443, 0.7973], ["O", 0.5074, 0.5246, 0.9645], ["O", 0.8665, 0.3229, 0.6888], ["O", 0.6401, 0.5654, 0.8354], ["O", 0.622, 0.8575, 0.8521], ["La", 0.0235, 0.4522, 0.8683], ["O", 0.5377, 0.8747, 0.6889], ["Hf", 0.0162, 0.7498, 0.9315], ["O", 0.1015, 0.6399, 0.9129], ["O", 0.818, 0.7202, 0.7843], ["Hf", 0.2404, 0.6457, 0.8049], ["O", 0.1703, 0.347, 0.9624], ["O", 0.6484, 0.397, 0.7026], ["O", 0.5492, 0.6892, 0.7538], ["O", 0.8467, 0.6641, 0.9637], ["O", 0.1774, 0.8429, 0.644], ["La", 0.8139, 0.5035, 0.8078], ["La", 0.6781, 0.9279, 0.9329], ["La", 0.956, 0.8569, 0.6784], ["O", 0.3677, 0.0422, 0.6959], ["O", 0.0058, 0.3334, 0.9157], ["La", 0.1943, 0.8764, 0.857], ["O", 0.8361, 0.6509, 0.6432], ["O", 0.2502, 0.0637, 0.8246], ["O", 0.9726, 0.0134, 0.6415], ["O", 0.3896, 0.542, 0.7003], ["O", 0.7839, 0.269, 0.7924], ["O", 0.2263, 0.6094, 0.7594], ["Hf", 0.6085, 0.2182, 0.8762], ["O", 0.7609, 0.1792, 0.8559], ["O", 0.2061, 0.2595, 0.7144], ["La", 0.15, 0.4749, 0.6804], ["O", 0.5883, 0.6488, 0.891], ["O", 0.9779, 0.9862, 0.9628], ["La", 0.4058, 0.2752, 0.6828], ["O", 0.2377, 0.7261, 0.7018], ["La", 0.747, 0.2711, 0.7396], ["Hf", 0.3489, 0.8853, 0.6719], ["O", 0.8904, 0.0369, 0.7016], ["Hf", 0.0327, 0.1211, 0.7348], ["La", 0.3269, 0.4497, 0.7544], ["Hf", 0.7844, 0.6953, 0.8657], ["La", 0.7047, 0.6027, 0.7377], ["Hf", 0.4412, 0.7073, 0.8779], ["O", 0.5077, 0.4078, 0.7735], ["La", 0.0993, 0.1478, 0.9263], ["O", 0.1388, 0.9358, 0.9085], ["O", 0.3243, 0.6598, 0.9646], ["Hf", 0.5347, 0.6835, 0.6719], ["O", 0.6786, 0.334, 0.963], ["O", 0.6584, 0.1251, 0.9157], ["O", 0.3494, 0.5243, 0.807], ["O", 0.5134, 0.0064, 0.6411], ["O", 0.1598, 0.3402, 0.6432], ["O", 0.3213, 0.1608, 0.6412], ["O", 0.5042, 0.5134, 0.6438], ["La", 0.6137, 0.4854, 0.926], ["O", 0.3199, 0.1597, 0.9617], ["La", 0.3989, 0.3234, 0.8205], ["La", 0.6164, 0.7351, 0.8042], ["O", 0.5157, 0.9834, 0.9656], ["Hf", 0.8403, 0.041, 0.8557], ["La", 0.077, 0.7102, 0.7433], ["La", 0.3889, 0.024, 0.9286], ["O", 0.6703, 0.8414, 0.6405], ["O", 0.993, 0.4848, 0.9633], ["O", 0.8292, 0.155, 0.9641], ["O", 0.9277, 0.642, 0.7001], ["O", 0.0418, 0.4569, 0.8144], ["O", 0.8406, 0.691, 0.9074], ["Hf", 0.9626, 0.2454, 0.7983], ["O", 0.2762, 0.5168, 0.8973], ["O", 0.1278, 0.7598, 0.7979], ["O", 0.4334, 0.0184, 0.8707], ["O", 0.8132, 0.0286, 0.8064], ["Hf", 0.8142, 0.4721, 0.6723], ["O", 0.8738, 0.0243, 0.8998], ["La", 0.4531, 0.8299, 0.7404], ["O", 0.5639, 0.0585, 0.7578], ["O", 0.3441, 0.6771, 0.6445], ["O", 0.784, 0.3978, 0.8995]]}, "definitions": "The barrier for holes is the channel's valence edge less the insulator's, and that for electrons is the insulator's conduction edge less the channel's. By our own rule, the glass's valence edge passes over one filled level for every 20 anions, which in oxides usually puts it 0.2 to 0.7 eV under the highest, and with nitrogen can put it further. Its conduction edge passes over up to as many empty levels that are spread over fewer than ten atoms.", "run_times": ["r²SCAN and HSE06 on the channel's crystal (8 atoms): 8 s on 16 vCPUs (Intel Xeon).", "melt, quench and vibrations of the glass with PET-MAD, 6 runs (100 atoms): 1,805 to 3,463 s each on 4 vCPUs (AMD EPYC).", "r²SCAN relaxation of the glass in the DFT code, 6 runs (100 atoms): 272 to 474 s each on 16 vCPUs (AMD EPYC, Intel Xeon).", "levels of the glass in the DFT code, once with HSE06 and twice with dielectric-dependent PBE0, 6 runs (100 atoms): 453 to 999 s each on 16 vCPUs (AMD EPYC, Intel Xeon).", "melt and quench of the insulator on the channel with PET-MAD, 10 runs (269 atoms): 678 to 1,747 s each on 16 vCPUs (AMD EPYC, Intel Xeon).", "r²SCAN relaxation of the stack in the DFT code, 10 runs (365 atoms): 218 to 701 s each on 16 vCPUs (AMD EPYC, Intel Xeon)."]}